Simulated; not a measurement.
{"material": "amorphous SnO₂ on GaN", "family": "amorphous insulators on GaN and silicon carbide", "design": {"channel": "GaN", "host": "Sn", "guest": null, "share": 0.5, "nitrogen": 0}, "what": "one cell of amorphous SnO₂", "formula": "Sn37O74", "method": "Quenched from the melt with the learned potential PET-MAD, which also gave the vibrations, and relaxed with its cell in r²SCAN (our DFT code). The gap with vibrations is from one snapshot, so its difference from the gap at rest is noisy. A gap is at Γ. It passes over one filled level for every 20 anions, and up to as many empty ones that are spread over fewer than ten atoms. The optical permittivity is from r²SCAN in VASP.", "check_against_measurements": {"summary": "Barriers for holes were compared with 18 photoemission values from three groups, mostly of simple oxides on GaN. A change of insulator within one group's values was 0.63 eV off, against 1.03 eV for predicting no change, but among the metal oxides alone it was hardly better than predicting no change. Barriers for electrons failed the same check (1.6 eV off, no better than no change), and oxynitrides, the interface's own dipole and the other properties are unchecked.", "properties": {"barrier for holes": {"bar": "missed, with an error in a change of 0.63 eV, where 0.5 was allowed and predicting no change gives 1.03", "least_change_taken_as_resolved": "0.65 eV"}}, "failed": {"barrier for electrons": "an error in a change of 1.63 eV, against a bar of 0.50 and 1.60 for predicting no change"}}, "known_limit": "Against 12 measured cases on GaN and SiC, ten of this method's conduction edges were within about 0.8 eV, as often high as low. MgO's was about 3 eV too low, and that of an oxide of Al and Ti 1.5 eV too high. So a change in the barrier for electrons between insulators was no better than predicting none.", "caveats": ["By our own rule, a cell is partly crystallised if its cations' strongest Bragg peak is over half a perfect crystal's. Glassy ones have 0.15 to 0.4 of it, and some lie between.", "The hybrid's gaps of these glasses can miss those of real films by about 2 eV either way. Silica's is 9.9 eV against a measured 8.9 (Afanas'ev and Stesmans, 2000), and MgO's barriers on GaN are 2.3 eV for holes and 0.1 for electrons, against a measured 1.2 and 2.8 (Supardan and colleagues, 2019)."], "quench_ps": 13.8, "partly_crystallised": false, "density_g_cm3": 5.871, "optical_permittivity_zz": 3.943, "gap_ev": {"r2scan": 1.359, "hse06": 2.356, "dielectric_dependent_pbe0": 3.12, "dielectric_dependent_pbe0_with_vibrations": 2.873}, "cations": {"Sn": {"anions_around": 5.676, "median_bond_angstrom": 2.069}}, "largest_force_left_ev_angstrom": 0.026, "structure_from_learned_potential": {"lattice_angstrom": [[11.679, 0.0, 0.0], [0.0, 11.679, 0.0], [0.0, 0.0, 11.679]], "sites_fractional": [["Sn", 0.5788, 0.9309, 0.1606], ["O", 0.8861, 0.2427, 0.8764], ["Sn", 0.2668, 0.3651, 0.8799], ["O", 0.4251, 0.8041, 0.5162], ["O", 0.3213, 0.1632, 0.4402], ["Sn", 0.1161, 0.2646, 0.117], ["Sn", 0.1291, 0.2489, 0.6267], ["O", 0.6848, 0.3262, 0.555], ["O", 0.404, 0.3025, 0.9639], ["O", 0.7722, 0.0872, 0.4138], ["O", 0.1441, 0.3141, 0.2967], ["Sn", 0.1873, 0.1475, 0.3364], ["Sn", 0.6367, 0.2253, 0.1845], ["O", 0.8555, 0.7579, 0.3412], ["O", 0.2258, 0.9439, 0.5807], ["O", 0.6954, 0.6366, 0.7996], ["O", 0.5723, 0.4121, 0.1874], ["O", 0.2623, 0.7379, 0.0135], ["O", 0.6666, 0.3499, 0.7828], ["Sn", 0.9248, 0.5794, 0.013], ["O", 0.1586, 0.6233, 0.7021], ["O", 0.8862, 0.4123, 0.6694], ["Sn", 0.5438, 0.4149, 0.3671], ["Sn", 0.66, 0.7255, 0.9351], ["O", 0.7881, 0.475, 0.0251], ["O", 0.4823, 0.5811, 0.3322], ["O", 0.0882, 0.8488, 0.7948], ["O", 0.9914, 0.3607, 0.0587], ["O", 0.9736, 0.196, 0.6663], ["O", 0.6909, 0.6435, 0.2047], ["Sn", 0.1004, 0.9099, 0.4695], ["Sn", 0.2285, 0.4455, 0.3696], ["O", 0.5006, 0.2069, 0.6111], ["O", 0.3005, 0.8029, 0.8066], ["O", 0.466, 0.2102, 0.1462], ["Sn", 0.1699, 0.6867, 0.8569], ["Sn", 0.6416, 0.1633, 0.5033], ["O", 0.9567, 0.5723, 0.8461], ["Sn", 0.8313, 0.3034, 0.021], ["O", 0.2847, 0.9967, 0.9246], ["O", 0.7901, 0.3203, 0.1974], ["O", 0.4146, 0.6304, 0.6661], ["Sn", 0.7967, 0.6936, 0.4898], ["Sn", 0.3773, 0.0806, 0.5745], ["O", 0.6901, 0.2125, 0.024], ["O", 0.2321, 0.3997, 0.0949], ["Sn", 0.2215, 0.5803, 0.093], ["Sn", 0.7961, 0.9273, 0.3393], ["Sn", 0.9303, 0.865, 0.7206], ["Sn", 0.5272, 0.6361, 0.1713], ["O", 0.4507, 0.9966, 0.0579], ["Sn", 0.8129, 0.2648, 0.7299], ["O", 0.5621, 0.6139, 0.008], ["O", 0.2448, 0.1379, 0.6968], ["Sn", 0.8277, 0.4213, 0.4958], ["Sn", 0.8588, 0.897, 0.0118], ["Sn", 0.2655, 0.5066, 0.6466], ["O", 0.2925, 0.5655, 0.4814], ["Sn", 0.0359, 0.959, 0.1995], ["O", 0.604, 0.843, 0.6666], ["O", 0.7674, 0.1301, 0.6295], ["O", 0.0435, 0.1344, 0.2129], ["O", 0.9806, 0.9659, 0.5964], ["O", 0.6216, 0.696, 0.4724], ["O", 0.6807, 0.8776, 0.0293], ["O", 0.0157, 0.958, 0.0261], ["O", 0.0931, 0.1396, 0.4866], ["O", 0.1771, 0.9736, 0.3217], ["O", 0.8281, 0.9107, 0.8424], ["O", 0.7123, 0.4663, 0.3689], ["O", 0.6289, 0.8706, 0.317], ["O", 0.4005, 0.9741, 0.7089], ["O", 0.4667, 0.7978, 0.1411], ["Sn", 0.5436, 0.365, 0.6689], ["O", 0.1602, 0.5695, 0.2629], ["O", 0.1914, 0.3826, 0.5309], ["Sn", 0.3816, 0.8527, 0.9812], ["O", 0.7655, 0.8723, 0.5052], ["O", 0.3841, 0.5466, 0.1313], ["O", 0.0788, 0.7461, 0.4531], ["O", 0.163, 0.3753, 0.7447], ["O", 0.1957, 0.2214, 0.957], ["O", 0.9254, 0.5672, 0.1889], ["O", 0.8874, 0.7182, 0.6479], ["O", 0.7486, 0.5544, 0.5827], ["O", 0.963, 0.9802, 0.3765], ["O", 0.0825, 0.6403, 0.0104], ["O", 0.4981, 0.4593, 0.528], ["O", 0.9103, 0.2844, 0.4504], ["Sn", 0.7659, 0.4936, 0.2065], ["Sn", 0.4499, 0.7987, 0.7094], ["O", 0.5887, 0.2483, 0.3564], ["O", 0.5298, 0.0284, 0.49], ["O", 0.8572, 0.9443, 0.18], ["O", 0.2534, 0.5342, 0.9151], ["Sn", 0.0085, 0.6719, 0.3129], ["O", 0.8329, 0.725, 0.9954], ["Sn", 0.2285, 0.963, 0.7574], ["Sn", 0.4581, 0.6345, 0.4954], ["Sn", 0.9155, 0.1219, 0.5123], ["Sn", 0.833, 0.569, 0.733], ["O", 0.0597, 0.7905, 0.2029], ["O", 0.3828, 0.4033, 0.7341], ["O", 0.918, 0.5644, 0.4326], ["O", 0.2534, 0.1607, 0.1665], ["Sn", 0.5898, 0.8661, 0.4981], ["O", 0.5106, 0.8065, 0.8781], ["O", 0.6601, 0.0626, 0.218], ["Sn", 0.3479, 0.1359, 0.0247], ["Sn", 0.4059, 0.372, 0.1342], ["O", 0.3761, 0.378, 0.3104]]}, "structure_after_r2scan": {"lattice_angstrom": [[11.754, 0.024, -0.116], [0.024, 11.499, 0.05], [-0.116, 0.05, 11.669]], "sites_fractional": [["Sn", 0.5828, 0.9309, 0.1557], ["O", 0.8787, 0.2242, 0.8861], ["Sn", 0.2673, 0.3683, 0.8781], ["O", 0.428, 0.8096, 0.5136], ["O", 0.3219, 0.1622, 0.439], ["Sn", 0.1113, 0.2686, 0.1142], ["Sn", 0.1297, 0.251, 0.6246], ["O", 0.6814, 0.3286, 0.5486], ["O", 0.4006, 0.3047, 0.9679], ["O", 0.7721, 0.0876, 0.413], ["O", 0.1427, 0.3161, 0.2962], ["Sn", 0.1861, 0.1478, 0.3357], ["Sn", 0.6305, 0.2285, 0.182], ["O", 0.8528, 0.7554, 0.3432], ["O", 0.2256, 0.9397, 0.5831], ["O", 0.6876, 0.6349, 0.798], ["O", 0.5666, 0.4168, 0.1882], ["O", 0.2592, 0.7457, 0.0161], ["O", 0.683, 0.3621, 0.7768], ["Sn", 0.9294, 0.564, 0.0144], ["O", 0.1625, 0.6259, 0.7012], ["O", 0.89, 0.4067, 0.6664], ["Sn", 0.5457, 0.4157, 0.3701], ["Sn", 0.6598, 0.7146, 0.9403], ["O", 0.7796, 0.4778, 0.0253], ["O", 0.4859, 0.5845, 0.3334], ["O", 0.0908, 0.8478, 0.7963], ["O", 0.9827, 0.3668, 0.0538], ["O", 0.9806, 0.1895, 0.6703], ["O", 0.69, 0.6474, 0.1964], ["Sn", 0.1007, 0.9082, 0.4711], ["Sn", 0.2296, 0.4473, 0.3698], ["O", 0.5056, 0.209, 0.6158], ["O", 0.3053, 0.8038, 0.8066], ["O", 0.4591, 0.2093, 0.1522], ["Sn", 0.1755, 0.6897, 0.856], ["Sn", 0.6446, 0.1638, 0.5032], ["O", 0.9464, 0.5422, 0.8492], ["Sn", 0.8185, 0.3043, 0.0185], ["O", 0.2836, 0.9994, 0.9234], ["O", 0.7869, 0.3171, 0.1951], ["O", 0.4187, 0.633, 0.6663], ["Sn", 0.7986, 0.6933, 0.4948], ["Sn", 0.3824, 0.0858, 0.5763], ["O", 0.6692, 0.2295, 0.0172], ["O", 0.2259, 0.4042, 0.0984], ["Sn", 0.2177, 0.5877, 0.096], ["Sn", 0.7972, 0.9274, 0.3381], ["Sn", 0.9314, 0.8627, 0.7235], ["Sn", 0.5258, 0.6327, 0.1703], ["O", 0.454, 0.9996, 0.0535], ["Sn", 0.8247, 0.2592, 0.7322], ["O", 0.553, 0.6068, 0.0063], ["O", 0.2486, 0.1415, 0.6953], ["Sn", 0.8284, 0.4194, 0.4958], ["Sn", 0.8606, 0.889, 0.0113], ["Sn", 0.2703, 0.5106, 0.6451], ["O", 0.2951, 0.5699, 0.4798], ["Sn", 0.0348, 0.9585, 0.1989], ["O", 0.6068, 0.8491, 0.6669], ["O", 0.7719, 0.13, 0.629], ["O", 0.0393, 0.137, 0.2086], ["O", 0.9813, 0.9615, 0.5964], ["O", 0.6234, 0.6969, 0.4744], ["O", 0.6842, 0.8708, 0.0295], ["O", 0.0154, 0.954, 0.0262], ["O", 0.0945, 0.1396, 0.4862], ["O", 0.1752, 0.9719, 0.3225], ["O", 0.8342, 0.9171, 0.8426], ["O", 0.7135, 0.4668, 0.3663], ["O", 0.629, 0.8771, 0.3166], ["O", 0.4027, 0.977, 0.7103], ["O", 0.4696, 0.7981, 0.1385], ["Sn", 0.5491, 0.3689, 0.6711], ["O", 0.158, 0.5721, 0.2641], ["O", 0.1938, 0.3846, 0.5297], ["Sn", 0.3848, 0.8527, 0.9789], ["O", 0.7683, 0.8732, 0.5065], ["O", 0.3778, 0.5505, 0.1367], ["O", 0.0772, 0.7428, 0.4559], ["O", 0.165, 0.3787, 0.7419], ["O", 0.1915, 0.2264, 0.9565], ["O", 0.924, 0.5637, 0.1912], ["O", 0.8852, 0.7123, 0.6566], ["O", 0.7466, 0.5509, 0.5826], ["O", 0.963, 0.9809, 0.3769], ["O", 0.0804, 0.639, 0.0035], ["O", 0.4988, 0.4616, 0.5292], ["O", 0.9126, 0.2825, 0.4512], ["Sn", 0.7645, 0.4945, 0.2051], ["Sn", 0.4557, 0.8017, 0.7106], ["O", 0.588, 0.2469, 0.3544], ["O", 0.5312, 0.0321, 0.4904], ["O", 0.8588, 0.9386, 0.1791], ["O", 0.2582, 0.538, 0.9168], ["Sn", 0.005, 0.6697, 0.3158], ["O", 0.837, 0.7156, 0.9886], ["Sn", 0.2309, 0.9649, 0.7557], ["Sn", 0.4593, 0.6384, 0.495], ["Sn", 0.9177, 0.1183, 0.5117], ["Sn", 0.8222, 0.5581, 0.7381], ["O", 0.0587, 0.7871, 0.2047], ["O", 0.3867, 0.4031, 0.734], ["O", 0.919, 0.5619, 0.4371], ["O", 0.2483, 0.1586, 0.1656], ["Sn", 0.593, 0.8685, 0.4976], ["O", 0.5139, 0.8066, 0.8796], ["O", 0.6696, 0.0645, 0.2033], ["Sn", 0.3437, 0.1367, 0.0269], ["Sn", 0.3991, 0.3737, 0.1387], ["O", 0.3758, 0.3793, 0.3142]]}, "run_times": ["r²SCAN and HSE06 on the channel's crystal in our DFT code (4 atoms): 11 s on 16 vCPUs (Intel Xeon).", "melt, quench and vibrations of the glass with PET-MAD, 6 runs (111 atoms): 838 to 2,584 s each on 4 vCPUs (AMD EPYC, Intel Xeon).", "r²SCAN relaxation of the glass in our DFT code, 6 runs (111 atoms): 96 to 337 s each on 16 vCPUs (AMD EPYC).", "levels of the glass in our DFT code, once with HSE06 and twice with dielectric-dependent PBE0, 6 runs (111 atoms): 281 to 1,157 s each on 16 vCPUs (AMD EPYC, Intel Xeon).", "melt and quench of the insulator on the channel with PET-MAD, 10 runs (291 atoms): 908 to 3,306 s each on 16 vCPUs (AMD EPYC, Intel Xeon).", "r²SCAN relaxation of the stack in our DFT code, 10 runs (381 atoms): 415 to 918 s each on 16 vCPUs (AMD EPYC, Intel Xeon)."]}